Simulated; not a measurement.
{"material": "amorphous SiO₂/largely crystalline HfO₂ with an oxide layer of 75% Al and 25% Ga", "family": "dipole layers between amorphous silica and largely crystalline hafnia", "design": {"dopant": "Ga", "codopant": "Al", "share": 75}, "added_cations_1e14_per_cm2": {"Al": 5.44, "Ga": 1.81}, "method": "Learned potentials made this structure. NEP89 quenched the two films, and PET-MAD relaxed them, and then, with every mass set to 25 u, melted the middle of the stack at 5000 K, held it at 3200 K for 4.5 ps, cooled it to 1400 K in 9 ps and then to 100 K, and relaxed it. r²SCAN at 500 eV (PAW, Γ point, dipole correction) then relaxed it for up to 12 steps, towards 0.12 eV/Å. Atoms tagged 0 stayed where the potentials put them, and those tagged 2 moved as one body. The undoped stacks' and crystalline oxides' values were calculated beforehand in the DFT code, with the same PAW files. A threshold shift is the vacuum step of a blank, which is the same stack with a layer of HfO₂, less this stack's.", "check_against_measurements": "This method missed its check: for six elements, differences between mean shifts were 0.32 V off, where 0.25 was allowed and predicting no change gives 0.44. That supports a large change's direction, and not its size. The other quantities are unchecked. Measured with Al alone, in other stacks: +40 mV for each 10¹⁴/cm² (Suarez-Segovia et al., IEEE Electron Device Letters), and +0.12 V for 0.56 nm of its oxide (Zheng et al., IEEE Transactions on Electron Devices, 2022). No measured shift was compared for Ga.", "limits": "There is no silicon channel, gate metal or fixed charge, and the layer was put at the interface by hand. The potentials have no explicit long-range electrostatics. PET-MAD's energies favour large dipoles more than r²SCAN's do, so it probably exaggerates differences between layers. The slab's free faces can set its gap. The melt's height is fixed by an assumed volume for each oxide, which the added thickness mostly repeats.", "note": "This is one small glass. Its step scatters from glass to glass by 0.6 to 1.2 V, depending on the layer, so only the mean of many is a prediction. A state's shares are as the DFT code divides it among the atoms, and another division would give other shares.", "zero_of_the_shifts": "The blank only adds HfO₂ to HfO₂, which should shift nothing, yet its vacuum step lies 0.26 ± 0.05 V from that of the stack with no layer, for an unknown cause. So the zero of these shifts is unsure by about that much, and those from the blank were mostly more negative than the measured ones.", "threshold_shift_of_all_cells_V": {"mean": 0.193, "standard_error": 0.076, "cells": 128, "mean_from_the_stack_with_no_layer": 0.458}, "r2SCAN": {"vacuum_step_hafnia_less_silica_eV": -1.961, "slab_gap_eV": 3.673, "highest_filled_state_shares": {"Si": 0.02, "O": 0.96, "Hf": 0.0, "Al": 0.02, "Ga": 0.0}, "lowest_empty_state_shares": {"Si": 0.0, "O": 0.43, "Hf": 0.51, "Al": 0.01, "Ga": 0.05}, "threshold_shift_V": 0.335, "largest_force_left_eV_per_angstrom": 0.103, "dopants": {"Al": {"effective_coordination_number": 3.89, "oxygen_bond_angstrom": 1.774, "share_of_its_oxygens_on_Si": 0.38, "share_of_its_oxygens_on_Hf": 0.67}, "Ga": {"effective_coordination_number": 4.09, "oxygen_bond_angstrom": 1.874, "share_of_its_oxygens_on_Si": 0.0, "share_of_its_oxygens_on_Hf": 1.0}}, "Si_O_Si_bridges": 43, "oxygens_on_one_Si": 10, "O_O_bonds": 0}, "structure_from_the_learned_potentials": {"cell_angstrom": [10.5, 10.5, 29.0], "elements": "Si Si O O Si O O Si O Si Si Si O O O O Si Si O O O O Si O O O O O Si O Si O O O O O Si O Si O Si O O O O O O O O O Si O Si Si Si Si O Si O O O O O Si Si O O O O O O Si O O O O O O Hf O O O O O Hf O O Hf O Hf O O Hf O O O Hf Hf O Hf Hf O O Hf O O O O Hf Hf O Hf Hf Hf O O O O Hf O O O O O O O Hf O Hf Hf O O Hf O O O O Hf Hf Hf O Hf O O O Al Al O Al O O O O Al Ga O Al Al O Ga O O O O", "tags": "10011110111001011101001010100101101010011100011111101000111000010011101011221221211222222111112112122221121222212121111222111111212221212121112211111111111111111111", "positions_angstrom": [[8.113, 2.55, 14.728], [10.06, 7.42, 6.568], [2.42, 7.739, 7.706], [3.17, 8.041, 10.028], [10.122, 0.2, 14.137], [0.657, 3.454, 9.741], [6.188, 5.612, 10.458], [6.4, 3.985, 7.114], [5.573, 9.998, 10.804], [2.087, 1.376, 12.461], [8.188, 2.391, 11.657], [7.18, 6.887, 6.261], [9.618, 8.591, 7.619], [5.947, 0.308, 13.352], [2.889, 2.609, 8.63], [0.837, 9.329, 10.095], [0.406, 3.405, 11.341], [7.506, 4.886, 9.829], [6.654, 5.325, 6.171], [10.362, 4.837, 11.826], [2.307, 5.9, 5.91], [6.117, 7.909, 5.531], [4.908, 5.124, 11.359], [0.992, 3.598, 7.104], [4.059, 4.253, 10.288], [8.722, 7.001, 5.702], [0.68, 6.763, 10.257], [6.251, 1.048, 8.678], [8.091, 9.01, 7.984], [8.388, 0.274, 17.314], [3.432, 8.661, 8.556], [2.15, 0.835, 10.923], [9.793, 2.25, 11.643], [0.709, 1.144, 8.551], [5.192, 4.168, 12.629], [4.889, 4.062, 7.683], [9.884, 6.212, 11.074], [2.571, 5.163, 8.385], [4.986, 8.916, 6.156], [1.913, 7.924, 12.225], [1.602, 0.152, 9.543], [9.351, 7.214, 12.179], [0.806, 8.001, 5.663], [0.138, 6.085, 7.328], [6.625, 2.439, 6.533], [4.544, 1.668, 17.961], [7.566, 1.078, 11.024], [7.748, 2.672, 13.192], [7.728, 3.634, 10.797], [8.767, 5.875, 9.938], [3.402, 7.591, 12.804], [2.778, 10.134, 8.549], [1.626, 8.004, 10.632], [1.266, 2.675, 8.439], [3.678, 4.028, 8.75], [6.469, 0.862, 7.053], [4.106, 6.39, 11.968], [5.687, 9.544, 12.39], [9.519, 1.627, 14.9], [7.447, 4.266, 8.313], [7.717, 10.283, 6.997], [4.834, 8.659, 7.762], [3.55, 8.438, 5.469], [6.769, 0.175, 9.968], [1.484, 5.181, 7.159], [7.299, 7.582, 7.747], [3.388, 1.288, 13.366], [7.811, 9.524, 9.474], [6.78, 8.393, 12.59], [5.354, 0.035, 6.128], [4.228, 8.956, 12.758], [2.321, 7.546, 6.091], [5.04, 4.19, 19.375], [5.954, 7.568, 16.197], [3.818, 4.371, 23.48], [6.263, 7.865, 23.528], [10.382, 8.416, 19.655], [6.583, 6.113, 21.715], [7.7, 0.865, 21.995], [2.477, 0.967, 19.84], [3.862, 6.11, 21.519], [0.86, 5.991, 18.628], [2.443, 7.844, 19.904], [9.117, 9.613, 21.519], [7.7, 4.364, 22.002], [9.071, 7.865, 23.476], [3.817, 0.866, 23.471], [2.452, 7.862, 21.997], [6.258, 0.861, 23.52], [10.194, 1.103, 16.993], [1.799, 1.596, 16.52], [0.058, 0.139, 18.64], [1.621, 9.605, 19.444], [0.858, 4.387, 16.147], [9.065, 0.867, 23.472], [4.745, 0.018, 15.937], [2.786, 6.06, 19.062], [10.365, 6.113, 23.104], [6.475, 5.374, 17.637], [2.452, 4.364, 22.002], [5.116, 9.611, 23.099], [6.582, 2.615, 21.713], [1.337, 9.614, 21.717], [6.43, 0.76, 17.218], [3.193, 6.774, 17.188], [6.262, 4.36, 23.531], [8.936, 5.755, 17.262], [9.11, 2.618, 21.519], [5.114, 6.112, 23.107], [2.448, 0.865, 22.0], [3.861, 2.621, 21.521], [9.587, 6.686, 19.027], [7.703, 7.863, 22.001], [3.543, 2.729, 19.466], [1.332, 6.112, 21.71], [4.477, 2.628, 15.32], [6.914, 1.794, 15.5], [7.738, 7.611, 19.802], [8.63, 9.585, 19.138], [9.069, 4.371, 23.477], [3.864, 9.611, 21.515], [1.331, 2.614, 21.71], [8.0, 0.983, 19.813], [4.845, 7.102, 19.068], [2.38, 4.248, 19.922], [9.563, 2.87, 17.883], [2.096, 6.221, 15.615], [3.215, 7.174, 14.345], [10.364, 9.612, 23.106], [6.248, 5.793, 19.557], [1.013, 7.861, 23.527], [1.008, 0.865, 23.529], [5.114, 2.614, 23.106], [3.365, 3.916, 17.514], [1.012, 4.361, 23.527], [7.866, 4.412, 19.85], [3.821, 7.864, 23.47], [4.751, 8.324, 17.502], [10.362, 2.614, 23.104], [5.394, 3.718, 17.122], [9.062, 8.244, 17.593], [7.254, 6.158, 15.905], [6.588, 9.612, 21.708], [9.111, 6.115, 21.519], [2.924, 9.549, 17.821], [4.789, 1.042, 14.377], [9.719, 4.288, 16.727], [0.542, 7.284, 15.65], [8.207, 2.715, 19.239], [5.804, 4.807, 15.332], [10.395, 9.946, 15.61], [6.86, 2.604, 18.02], [6.175, 9.569, 18.248], [8.384, 8.236, 13.149], [2.387, 3.31, 15.988], [9.06, 9.842, 13.376], [4.585, 4.109, 14.22], [9.688, 8.264, 15.94], [2.929, 4.521, 14.677], [3.308, 0.617, 16.963], [8.418, 7.558, 14.874], [8.499, 3.976, 15.436], [0.938, 0.591, 13.346], [1.656, 2.946, 12.269]]}, "structure_after_r2SCAN": {"cell_angstrom": [10.5, 10.5, 29.0], "elements": "Si Si O O Si O O Si O Si Si Si O O O O Si Si O O O O Si O O O O O Si O Si O O O O O Si O Si O Si O O O O O O O O O Si O Si Si Si Si O Si O O O O O Si Si O O O O O O Si O O O O O O Hf O O O O O Hf O O Hf O Hf O O Hf O O O Hf Hf O Hf Hf O O Hf O O O O Hf Hf O Hf Hf Hf O O O O Hf O O O O O O O Hf O Hf Hf O O Hf O O O O Hf Hf Hf O Hf O O O Al Al O Al O O O O Al Ga O Al Al O Ga O O O O", "tags": "10011110111001011101001010100101101010011100011111101000111000010011101011221221211222222111112112122221121222212121111222111111212221212121112211111111111111111111", "positions_angstrom": [[8.263, 2.496, 14.653], [10.06, 7.42, 6.568], [2.42, 7.739, 7.706], [3.199, 8.048, 10.03], [10.251, 0.159, 14.021], [0.677, 3.467, 9.737], [6.247, 5.634, 10.409], [6.4, 3.985, 7.114], [5.616, 9.968, 10.785], [2.198, 1.382, 12.402], [8.244, 2.391, 11.61], [7.18, 6.887, 6.261], [9.618, 8.591, 7.619], [6.066, 0.264, 13.304], [2.889, 2.609, 8.63], [0.867, 9.341, 10.139], [0.45, 3.395, 11.332], [7.562, 4.896, 9.803], [6.654, 5.325, 6.171], [10.408, 4.828, 11.814], [2.307, 5.9, 5.91], [6.117, 7.909, 5.531], [4.978, 5.137, 11.308], [0.992, 3.598, 7.104], [4.092, 4.262, 10.276], [8.722, 7.001, 5.702], [0.764, 6.745, 10.236], [6.251, 1.048, 8.678], [8.091, 9.01, 7.984], [8.576, 0.219, 17.229], [3.432, 8.661, 8.556], [2.234, 0.859, 10.868], [9.849, 2.224, 11.611], [0.709, 1.144, 8.551], [5.329, 4.18, 12.554], [4.889, 4.062, 7.683], [9.957, 6.192, 11.023], [2.571, 5.163, 8.385], [4.986, 8.916, 6.156], [1.971, 7.906, 12.233], [1.612, 0.154, 9.534], [9.425, 7.216, 12.101], [0.806, 8.001, 5.663], [0.138, 6.085, 7.328], [6.625, 2.439, 6.533], [4.739, 1.605, 17.86], [7.595, 1.096, 10.979], [7.82, 2.663, 13.145], [7.802, 3.654, 10.779], [8.844, 5.858, 9.889], [3.475, 7.582, 12.777], [2.778, 10.134, 8.549], [1.666, 8.006, 10.643], [1.266, 2.675, 8.439], [3.678, 4.028, 8.75], [6.469, 0.862, 7.053], [4.176, 6.395, 11.927], [5.762, 9.502, 12.356], [9.678, 1.587, 14.786], [7.447, 4.266, 8.313], [7.717, 10.283, 6.997], [4.834, 8.659, 7.762], [3.55, 8.438, 5.469], [6.791, 0.176, 9.951], [1.484, 5.181, 7.159], [7.299, 7.582, 7.747], [3.52, 1.329, 13.282], [7.839, 9.529, 9.473], [6.842, 8.341, 12.561], [5.354, 0.035, 6.128], [4.29, 8.956, 12.743], [2.321, 7.546, 6.091], [5.269, 4.12, 19.276], [6.13, 7.477, 16.101], [4.116, 4.296, 23.38], [6.562, 7.79, 23.428], [10.614, 8.338, 19.536], [6.881, 6.038, 21.616], [7.998, 0.79, 21.896], [2.718, 0.886, 19.753], [4.16, 6.035, 21.42], [1.096, 5.919, 18.52], [2.687, 7.778, 19.808], [9.415, 9.538, 21.419], [7.999, 4.289, 21.902], [9.369, 7.79, 23.377], [4.115, 0.791, 23.371], [2.75, 7.787, 21.898], [6.556, 0.786, 23.421], [10.385, 1.029, 16.885], [1.986, 1.538, 16.439], [0.281, 0.067, 18.514], [1.832, 9.527, 19.348], [1.034, 4.31, 16.059], [9.363, 0.792, 23.372], [4.896, -0.046, 15.84], [3.015, 5.991, 18.966], [10.663, 6.038, 23.005], [6.706, 5.307, 17.551], [2.75, 4.289, 21.902], [5.415, 9.536, 22.999], [6.88, 2.54, 21.614], [1.635, 9.539, 21.618], [6.612, 0.685, 17.122], [3.367, 6.717, 17.099], [6.56, 4.285, 23.431], [9.152, 5.699, 17.147], [9.409, 2.543, 21.42], [5.412, 6.036, 23.007], [2.746, 0.79, 21.9], [4.16, 2.546, 21.421], [9.821, 6.621, 18.894], [8.001, 7.788, 21.901], [3.771, 2.656, 19.377], [1.631, 6.037, 21.611], [4.674, 2.583, 15.242], [7.096, 1.716, 15.434], [7.984, 7.538, 19.708], [8.849, 9.515, 19.018], [9.367, 4.296, 23.377], [4.163, 9.536, 21.415], [1.63, 2.538, 21.61], [8.244, 0.923, 19.718], [5.069, 7.015, 18.931], [2.629, 4.18, 19.836], [9.752, 2.795, 17.765], [2.241, 6.154, 15.558], [3.339, 7.153, 14.317], [10.662, 9.537, 23.007], [6.474, 5.729, 19.467], [1.312, 7.786, 23.427], [1.306, 0.79, 23.429], [5.412, 2.538, 23.006], [3.56, 3.858, 17.429], [1.31, 4.286, 23.428], [8.106, 4.327, 19.746], [4.119, 7.789, 23.37], [4.931, 8.257, 17.38], [10.661, 2.539, 23.004], [5.596, 3.666, 17.036], [9.265, 8.195, 17.478], [7.45, 6.085, 15.81], [6.886, 9.537, 21.608], [9.409, 6.04, 21.419], [3.102, 9.476, 17.72], [4.9, 1.002, 14.301], [9.898, 4.214, 16.626], [0.698, 7.222, 15.571], [8.413, 2.643, 19.102], [5.993, 4.752, 15.248], [10.531, 9.891, 15.482], [7.047, 2.523, 17.935], [6.358, 9.484, 18.135], [8.47, 8.233, 13.072], [2.571, 3.255, 15.907], [9.166, 9.835, 13.256], [4.764, 4.067, 14.147], [9.854, 8.214, 15.815], [3.117, 4.475, 14.613], [3.483, 0.552, 16.887], [8.565, 7.536, 14.777], [8.661, 3.912, 15.364], [1.098, 0.522, 13.275], [1.704, 2.937, 12.254]]}, "run_times": ["melt and quench of 2 cells with the learned potential PET-MAD, 64 runs (164 atoms): 2,020 to 6,448 s each on 4 vCPUs (AMD EPYC, Intel Xeon).", "r²SCAN relaxation, 128 runs (164 atoms): 102 to 666 s each on 16 vCPUs (AMD EPYC, Intel Xeon).", "HSE06 single point, 4 runs (164 atoms): 408 to 1,128 s each on 16 vCPUs (AMD EPYC, Intel Xeon)."]}